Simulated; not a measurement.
{"formula": "Mg15Cr", "space_group": "P-6m2", "property": "vacancy", "of": {"defect": "Cr vacancy", "charge": 0}, "method": {"name": "r²SCAN supercell, relaxed in a fixed cell", "program": "dft", "known_error": "In 25 pure metals the vacancy's energy was 0.3 eV from the measured one on average and up to 1.1 eV off; no alloy or metallic compound was checked, and of magnetic compounds only two oxides, whose O vacancies were 0.3 and 0.9 eV too high."}, "notes": ["It is in an antiferromagnetic supercell of 64 atoms that repeats every 12.0 Å.", "The remaining notes are on the crystal's structure and ground state.", "r²SCAN puts the magnetic metals Cr, Fe and Co too low in energy beside many of their compounds, so one that has been made can seem unstable, most of all where that element is among its competing phases.", "r²SCAN can give a metal moments that are too large, or that the real one lacks, and can choose the wrong order."], "caution": "Some of these results are doubtful; see the notes after them.", "structure": {"cell": {"a": 6.317, "c": 10.209}, "sites": [["Mg", "1a", 0, 0, 0], ["Mg", "2h", "1/3", "2/3", 0.2482], ["Mg", "3j", 0.5007, 0.4993, 0], ["Mg", "3k", 0.4993, 0.5007, 0.5], ["Mg", "6n", 0.8353, 0.1647, 0.2546], ["Cr", "1b", 0, 0, 0.5]], "relaxed_in": "r²SCAN", "starting_structure": "a calculated one from the Alexandria database"}, "values": {"formation_energy_with_its_atom_put_in_its_element_eV": 0.34, "the_same_with_no_atom_moved_eV": 0.36, "element_as": "antiferromagnetic bcc Cr (space group Im-3m)", "change_of_net_moment_muB": 4.2}, "ground_state": {"method": "r²SCAN", "program": "dft", "energy_above_hull_meV_per_atom": 34, "magnetic_order": "antiferromagnetic"}, "notes_on_the_results": {"notes": ["Relaxing moves the nearest atoms: 12 Mg by 0.03 Å outwards on average.", "A learned potential (PET-OMat) gave DFT its first guess, and found no other low minimum by pushing the atoms around this vacancy.", "The crystal lies above a mixture that has elemental Cr, so Cr's chemical potential in it may be above the element's, which would raise the energy by as much.", "The remaining notes are on the crystal's structure and ground state.", "A non-collinear magnetic order, of which none was calculated, is likely to be lower.", "In its magnetic order, a distortion strains the crystal by up to 0.2%, which is averaged out in the structure that is given."]}, "run_times": {"this_property": ["The learned potential PET-OMat, relaxations of a supercell with a vacancy (63 atoms, 1 defect position): 33 s on 16 vCPUs (AMD EPYC).", "r²SCAN relaxation in a fixed cell, 2 runs (16 k-points, spin-polarised, 3 steps): 65 s (64 atoms) and 3.9 min (63 atoms) on 16 vCPUs.", "r²SCAN single point, 4 runs (spin-polarised): from 46 s (32 atoms, 32 k-points) to 5.0 min (63 atoms, 5×5×5 k-mesh) on 16 vCPUs, summing to 9.6 min.", "Together these used 4.0 vCPU-hours.", "Its runs, timed or not, include those on the perfect crystal, but not any shared ones behind its element's energy."]}}